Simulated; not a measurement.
{"formula": "Au3Zn8", "space_group": "C2/m", "property": "plasma frequency and Fermi velocity", "method": {"name": "r²SCAN", "program": "The DFT code and BoltzTraP2 26.3.1", "known_error": "In our tests on 28 metals, its plasma frequencies missed the measured ones by 13% in the median and were mostly too high, most of all in the magnets Fe and FeSn, at 1.7 and 2.6 times the measured."}, "notes": ["BoltzTraP2 interpolated the bands from 2717 irreducible k-points. The sums over the Fermi surface are at 300 K, without spin–orbit coupling. The plasma frequency is Drude's, unscreened. All electrons are taken to have one mean free path λ, which isn't calculated. Correlations that make electrons heavier are left out."], "structure": {"cell": {"a": 8.712, "b": 3.863, "c": 10.007, "beta": 104.25}, "sites": [["Au", "2a", 0, 0, 0], ["Au", "4i", 0.1016, 0, 0.6446], ["Zn", "4i", 0.1776, 0, 0.2732], ["Zn", "4i", 0.2755, 0, 0.9128], ["Zn", "4i", 0.3675, 0, 0.5468], ["Zn", "4i", 0.4542, 0, 0.1835]], "relaxed_in": "r²SCAN", "starting_structure": "a calculated one from the Alexandria database"}, "values": {"plasma_frequency_eV": 6.9, "rms_fermi_velocity_1e5_m_per_s": 12.7, "resistivity_times_mean_free_path_1e-16_ohm_m2": 13.8, "lowest_plasma_frequency_eV": 5.95, "highest_plasma_frequency_eV": 7.48, "resistivity_times_mean_free_path_along_best_axis_1e-16_ohm_m2": 12.3, "resistivity_times_mean_free_path_along_worst_axis_1e-16_ohm_m2": 17.0}, "ground_state": {"method": "r²SCAN", "program": "dft", "energy_above_hull_meV_per_atom": 31, "magnetic_order": "none"}, "notes_on_the_results": {"notes": ["The plasma frequency is 7.48 eV along b, 7.18 at 7° from c and 5.95 at 7° from the normal to the bc plane, with a root mean square of 6.90. On their own k-mesh, these sums have 0.17 states per eV and atom at the Fermi level.", "The resistivity times λ is 12.3 × 10⁻¹⁶ Ω m² along b, 13.0 at 6° from the normal to the ab plane and 17.0 at 6° from a, with a harmonic mean of 13.8."]}, "run_times": {"this_property": ["r²SCAN single point with band energies, 11 runs (11 atoms, 300 k-points): from 7 s (bands at 148 k-points) to 42 s (bands at 679 k-points) on 16 vCPUs, summing to 4.3 min.", "BoltzTraP2, band interpolation and Boltzmann transport, 4 runs (11 atoms): from 11 s (6 bands, 148 irreducible k-points) to 40 s (7 bands, 2,717 irreducible k-points) on 4 vCPUs (Intel Xeon), summing to 81 s.", "Together these used 74 vCPU-minutes."]}}